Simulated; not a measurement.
{"formula": "In6WO12", "space_group": "R-3", "property": "core-level binding energy in X-ray photoemission", "of": {"line": "O 1s"}, "method": {"name": "HSE06 without the valence electrons' spin–orbit coupling, with a core electron taken out of one atom in a supercell of 57 atoms, and the valence electrons relaxed (ΔSCF)", "program": "dft", "known_error": "In our tests without moments, this calculation in HSE06 missed 25 measured lines of B to Ti by 0.45 eV on average, mostly on the low side."}, "notes": ["The hole leaves the supercell charged. The DFT code adds 0.48 eV for its periodic images, with the electrons' permittivity of 4.6 to 4.9 that it gives in r²SCAN.", "Counted from the valence band's top, an energy tells as much of that top as of the atom's charge, and a spectrum that is counted from the Fermi level would lie higher.", "The sites of O are numbered as the structure lists them, and a value without a site is the mean over its atoms.", "The energies are the calculation's own, with no measured line to set their scale. In the supercell, the DFT code's search for a lower state of the electrons was off. Satellites, vibrations and surfaces are left out.", "The remaining notes are on the crystal's structure and ground state.", "The gap in r²SCAN is typically 20 to 30% too narrow, by our tests."], "structure": {"cell": {"a": 9.517, "c": 8.951}, "sites": [["In", "18f", 0.0331, 0.2492, 0.6442], ["W", "3a", 0, 0, 0], ["O", "18f", 0.0167, 0.1766, 0.8813], ["O", "18f", 0.0193, 0.2186, 0.3945]], "relaxed_in": "r²SCAN", "starting_structure": "a measured one from the Crystallography Open Database"}, "values": {"binding_energy_from_the_valence_band_top_eV": 526.31, "binding_energy_from_the_valence_band_top_by_site_eV": {"O1": 526.24, "O2": 526.38}, "counted_from": "the valence band's top"}, "ground_state": {"method": "r²SCAN", "program": "dft", "energy_above_hull_meV_per_atom": 7, "magnetic_order": "none"}, "notes_on_the_results": {"notes": ["The same calculation in plain r²SCAN gives a mean of 527.72 eV. Part of that difference is the core's own, and alike in all of the element's crystals."]}, "run_times": {"this_property": ["HSE06 single point (19 atoms, 27 k-points): 13 s on 16 vCPUs (AMD EPYC).", "r²SCAN DFPT permittivity and Born charges with their ground state (19 atoms, 100 k-points, 100-point k-mesh for the density and further k-points of its own for the field's response): 53 s on 16 vCPUs (Intel Xeon).", "pydefect, image-charge correction: 2 s on 4 vCPUs (AMD EPYC).", "HSE06 ΔSCF core-level binding energy from a ground state and a spin-polarised core-hole run, 2 runs (57 atoms, 9 k-points): 21 to 31 min each on 16 vCPUs (AMD EPYC).", "r²SCAN single point (19 atoms, 27 k-points): 7 s on 4 vCPUs (AMD EPYC).", "r²SCAN ΔSCF core-level binding energy from a ground state and a spin-polarised core-hole run, 2 runs (57 atoms, 9 k-points): 71 to 73 s each on 16 vCPUs (AMD EPYC).", "Together these used 15 vCPU-hours."]}}